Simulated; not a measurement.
{"formula": "Hf2NbTe2", "space_group": "I4/mmm", "property": "one free layer's structure and bands, and the energy to peel it off the crystal", "method": {"name": "r²SCAN+rVV10", "program": "dft", "known_error": "In our tests its exfoliation energies lay within the wide scatter of measurements for three crystals and 35% under the one measurement for a fourth, and of gapless layers only graphene has been compared, whose work function it put 0.3 eV too low."}, "notes": ["The layer's values leave out spin–orbit coupling.", "The shortest contact between the crystal's layers is Te–Te.", "The layer was relaxed with about 14 Å of vacuum between its images, keeping its symmetry, and wasn't tested for distortions or unstable vibrations. Its cell is converged to about 0.3% by its stress, with any steps made between relaxations in fixed cells.", "The space group and the ground state are the bulk crystal's, as are the sizes of the errors in the later notes, though their warnings about the method hold for the layer too."], "values": {"exfoliation_energy_meV_per_Å2": 29.3, "exfoliation_energy_meV_per_atom": 78, "layer_band_gap_eV": 0.0, "layer_states_at_fermi_level_per_eV_per_atom": 0.45, "layer_work_function_eV": 4.0, "layer_magnetic_order": "none", "layer_thickness_between_outermost_nuclei_Å": 5.96, "layer_strain_when_freed_percent": 0.0, "layer_spacing_in_the_crystal_Å": 9.03, "shortest_contact_between_layers_Å": 4.02}, "structure": {"free_layer": {"layer_group_in_its_standard_setting": "p4/mmm", "cell": {"a": 3.646, "b": 3.646, "gamma": 90.0}, "columns": ["element", "x", "y", "height_Å"], "atoms": [["Hf", 0.0, 0.0, -1.574], ["Hf", 0.0, 0.0, 1.574], ["Nb", 0.5, 0.5, 0.0], ["Te", 0.5, 0.5, -2.979], ["Te", 0.5, 0.5, 2.979]], "relaxed_in": "r²SCAN+rVV10"}, "bulk_crystal": {"cell": {"a": 3.646, "c": 18.064}, "sites": [["Hf", "4e", 0, 0, 0.4122], ["Nb", "2a", 0, 0, 0], ["Te", "4e", 0, 0, 0.1648]], "relaxed_in": "r²SCAN+rVV10", "starting_structure": "a calculated one from the Open Quantum Materials Database"}}, "ground_state": {"method": "r²SCAN+rVV10", "program": "dft", "energy_above_hull_meV_per_atom": 0, "magnetic_order": "none"}, "run_times": {"this_property": ["r²SCAN+rVV10 single point, 5 runs (5 atoms): from 11 s (225 k-points, cell with vacuum) to 41 s (1,800 k-points) on 4 vCPUs (AMD EPYC), summing to 2.0 min.", "r²SCAN+rVV10 single point (5 atoms, 1,800 k-points): 42 s on 16 vCPUs (AMD EPYC).", "r²SCAN+rVV10 relaxation in a fixed cell (5 atoms, 225 k-points, cell with vacuum, 5 steps): 10 s on 16 vCPUs (AMD EPYC).", "r²SCAN+rVV10 single point with band energies (5 atoms, 225 k-points, bands at 100 k-points, cell with vacuum): 11 s on 16 vCPUs (AMD EPYC).", "Together these used 25 vCPU-minutes."]}}